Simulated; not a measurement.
{"formula": "LaEu3V4O16", "space_group": "C222", "property": "electric field gradients and quadrupole couplings", "method": {"name": "r²SCAN", "program": "dft", "known_error": "In our tests on 74 crystals, none a known magnet or with a U, 83 quadrupole couplings lay typically 10% from the measured ones, but small ones can be far off, and in four salts with nearly degenerate d orbitals Fe's Mössbauer splittings were mostly 1.6 to 3 times too large."}, "notes": ["The gradients are for atoms at rest. Vzz is the tensor's principal value of largest size. A coupling is the size of eQVzz/h, for the isotope's tabulated quadrupole moment Q (Stone, IAEA, INDC(NDS)-0833, 2021). A site's number counts its element's sites in the structure's order.", "Spin–orbit coupling is left out, which can move the gradients at and beside Eu. In our tests it moved some heavy elements' by next to nothing, and Bi's in Bi₂Se₃ by over half.", "The gradients are those of the magnetic state, whose order, uneven filling of the orbitals or slight distortion can give a site a gradient or an asymmetry that the structure's symmetry forbids. Where it makes a site's atoms differ, the largest is given. An NQR line leaves out the hyperfine field of that order, which would split it.", "The remaining notes are on the crystal's structure and ground state.", "r²SCAN puts Eu's filled 4f levels too high, which narrows the gap of a compound of divalent Eu or closes it, and its volume can be 5% too small. It also binds trivalent Eu too weakly, by about 0.6 eV for each Eu atom beyond its usual error, in our test against measurement.", "Beside the open 4f shell of trivalent Ce, Eu or Yb, the gap in r²SCAN usually opens at the 4f levels, and was 4 to 8 times too narrow in our tests on five oxides.", "r²SCAN can choose the wrong magnetic order, or give one to a crystal that really has none."], "caution": "Some of these results are doubtful; see the notes after them.", "structure": {"cell": {"a": 6.409, "b": 10.3, "c": 10.356}, "sites": [["La", "2a", 0, 0, 0], ["Eu", "2c", 0.5, 0, 0.5], ["Eu", "4k", 0.25, 0.25, 0.2532], ["V", "2b", 0, 0.5, 0], ["V", "2d", 0, 0, 0.5], ["V", "4k", 0.25, 0.25, 0.7429], ["O", "8l", 0.0788, 0.1608, 0.8325], ["O", "8l", 0.078, 0.3412, 0.655], ["O", "8l", 0.1664, 0.408, 0.091], ["O", "8l", 0.1702, 0.0901, 0.4096]], "relaxed_in": "r²SCAN", "starting_structure": "a guess, made by putting other elements into another crystal's structure, and relaxing or resizing it with learned potentials"}, "values": {"sites": {"La": {"Vzz_1e21_V_per_m2": -2.53, "asymmetry": 0.59, "isotope": "139La", "quadrupole_coupling_size_MHz": 12.6, "highest_NQR_line_MHz": 2.6}, "Eu1": {"Vzz_1e21_V_per_m2": null}, "Eu2": {"Vzz_1e21_V_per_m2": null}, "V1": {"Vzz_1e21_V_per_m2": -3.39, "asymmetry": 0.13, "Vzz_axis": "along a", "isotope": "51V", "quadrupole_coupling_size_MHz": 4.26, "highest_NQR_line_MHz": 0.912}, "V2": {"Vzz_1e21_V_per_m2": -4.18, "asymmetry": 0.11, "Vzz_axis": "along a", "isotope": "51V", "quadrupole_coupling_size_MHz": 5.26, "highest_NQR_line_MHz": 1.13}, "V3": {"Vzz_1e21_V_per_m2": -4.92, "asymmetry": 0.11, "Vzz_axis": "along a", "isotope": "51V", "quadrupole_coupling_size_MHz": 6.19, "highest_NQR_line_MHz": 1.32}, "O1": {"Vzz_1e21_V_per_m2": 1.84, "asymmetry": 0.73, "isotope": "17O", "quadrupole_coupling_size_MHz": 1.14, "highest_NQR_line_MHz": 0.315}, "O2": {"Vzz_1e21_V_per_m2": 2.0, "asymmetry": 0.73, "isotope": "17O", "quadrupole_coupling_size_MHz": 1.24, "highest_NQR_line_MHz": 0.343}, "O3": {"Vzz_1e21_V_per_m2": 2.1, "asymmetry": 0.55, "isotope": "17O", "quadrupole_coupling_size_MHz": 1.3, "highest_NQR_line_MHz": 0.37}, "O4": {"Vzz_1e21_V_per_m2": 2.1, "asymmetry": 0.67, "isotope": "17O", "quadrupole_coupling_size_MHz": 1.3, "highest_NQR_line_MHz": 0.363}}}, "ground_state": {"method": "r²SCAN", "program": "dft", "energy_above_hull_meV_per_atom": 4, "magnetic_order": "ferromagnetic", "kind_of_order_is_decided_in_this_method": false}, "notes_on_the_results": {"notes": ["In 10²¹ V/m², Vzz comes out as +8.11 (asymmetry 0.29) at Eu1 and +5.29 (asymmetry 0.37) at Eu2. That isn't given as a value, since the f shell isn't half full, and this calculation can't be relied on for which of its orbitals are filled.", "By Löwdin's projections, V1's d orbitals hold 3.27 electrons, and dxy + dx²−y² − (dxz + dyz)/2 − dz² is −0.03, with z along the axis of Vzz; V2's d orbitals hold 3.27 electrons, and dxy + dx²−y² − (dxz + dyz)/2 − dz² is −0.02, with z along the axis of Vzz; V3's d orbitals hold 3.27 electrons, and dxy + dx²−y² − (dxz + dyz)/2 − dz² is −0.03, with z along the axis of Vzz. These counts move charge from anions to cations, so they compare only between sites with like neighbours, and to about 0.03 electron. A positive imbalance makes Vzz more positive, but uneven p orbitals, which aren't counted, often outweigh it.", "The remaining notes are on the crystal's structure and ground state.", "Its Eu has a moment of about 6 μB, which marks it as trivalent, or nearly so. The real trivalent ion has no moment in its ground state, since its orbital moment, which is left out here, cancels its spin. r²SCAN also puts its one empty majority-spin 4f level at or just above the Fermi level, which closes any real gap or makes it far too narrow.", "The magnetic order is undecided, since the lowest states are too close to rank with confidence."]}, "run_times": {"this_property": ["r²SCAN single point with electric field gradients (24 atoms, 120 k-points, spin-polarised): 3.6 min on 16 vCPUs (Intel Xeon).", "r²SCAN single point (24 atoms, 120 k-points, spin-polarised): 4.2 min on 16 vCPUs (Intel Xeon).", "Together these used 2.1 vCPU-hours."]}}